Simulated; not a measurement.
{"formula": "Cs2Cu3PdF12", "space_group": "R-3m", "property": "magnetic ground state among collinear orders", "method": {"name": "r²SCAN+U (U = 3 eV on Cu)", "program": "dft", "known_error": "It can choose the wrong order, or give one to a crystal that really has none, and on three antiferromagnets of divalent Cu in our tests, r²SCAN with a U made the strongest coupling 1.3 to 1.9 times the measured one. Its competing phases and elements may have used any of our builds. Put on one zero, their energies agreed within 0.13 meV per atom in nine of ten, but about one magnetic run in fifty ended in another state."}, "notes": ["The moments are spins alone, and a site's is that within a sphere whose radius is about 0.4 of its atom's shortest bond.", "A label such as F1 counts that element's sites, in the structure's order.", "In our tests on five chlorides and bromides, the gap in r²SCAN with a U was up to 1.5 eV too narrow. We have tested no fluoride, whose gap may be several eV too narrow.", "Where Cu is beyond divalent, the gap and the moments can be false: r²SCAN with a U gave both to LaCuO₃, whose films are paramagnetic metals (Wang et al., arXiv:2504.07369, 2025)."], "caution": "Some of these results are doubtful; see the notes after them.", "values": {"magnetic_order": "antiferromagnetic", "kind_of_order_is_decided_in_this_method": true, "net_moment_μB_per_formula_unit": 0.0, "site_moments_μB": {"Cu": [0.8, -0.8], "F1": [0.09, -0.09, 0.0]}, "list_of_orders": [{"order": "spins opposed in 2/3 of the Cu–Cu pairs at 3.54 Å, 2/3 at 6.13 Å and 1/3 at 6.92 Å", "energy_meV_per_magnetic_atom": -20}, {"order": "spins opposed in 2/3 of the Cu–Cu pairs at 3.54 Å, 2/3 at 6.13 Å and 2/3 at 6.92 Å", "energy_meV_per_magnetic_atom": -20}, {"order": "the ground state's order (spins opposed in 2/3 of the Cu–Cu pairs at 3.54 Å, 1/3 at 6.13 Å and 1/3 at 6.92 Å)", "energy_meV_per_magnetic_atom": -19.8}, {"order": "spins opposed in 1/3 of the Cu–Cu pairs at 3.54 Å, 2/3 at 6.13 Å and 2/3 at 6.92 Å", "energy_meV_per_magnetic_atom": -10.3}, {"order": "parallel spins", "energy_meV_per_magnetic_atom": 0}]}, "structure": {"cell": {"a": 7.08, "c": 19.836}, "sites": [["Cs", "6c", 0, 0, 0.3883], ["Cu", "9d", 0.5, 0, 0.5], ["Pd", "3a", 0, 0, 0], ["F", "18h", 0.1302, 0.8698, 0.1865], ["F", "18h", 0.1302, 0.8698, 0.9459]], "relaxed_in": "r²SCAN+U (U = 3 eV on Cu)", "starting_structure": "a calculated one from the Alexandria database"}, "ground_state": {"method": "r²SCAN+U", "program": "dft", "energy_above_hull_meV_per_atom": 0}, "notes_on_the_results": {"notes": ["By their coarse meshes of k-points, the list's energies can be several meV off.", "Spins are opposed in 2/3 of the Cu–Cu pairs at 3.54 Å. The spins form (110) layers 1.8 Å apart, two up and two down.", "This is the lowest state found from seven collinear starts. The list's distances and energies, per Cu, are from rougher runs with fewer k-points, on the structure relaxed from parallel spins. With the two compared states relaxed and with the full k-points, this state lies 21 meV per Cu below parallel spins. The order that is lowest in the list has no final run to set against this one, so the pattern of the opposed spins is in doubt. The list leaves out further states, from 0.0 up.", "In its magnetic order, a distortion shifts atoms by up to 0.02 Å, which is averaged out in the structure that is given.", "The electrons with a U may settle in several states, and this is the lowest that a search found in this cell."]}}